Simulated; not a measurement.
{"material": "amorphous Sn₇₆Ga₂₄ oxide", "family": "amorphous oxide semiconductors", "design": {"base": "Sn", "second": "Ga", "second_percent": 24, "third": null, "third_percent": 0, "fourth": null, "fourth_percent": 0}, "nominal_atomic_percent": {"Ga": 8.33, "O": 65.28, "Sn": 26.39}, "method": "One cell of this glass, which learned potentials quenched from the melt and DFT then relaxed. One cell's values scatter about the glass's. Springs kept the hot anions from pairing. So fast a quench leaves more disorder than a real glass has, and the composition may really crystallise or unmix. VASP then calculated the cells in r²SCAN+rVV10 at one k-point, without spin. A cell counts as relaxed if no force is over 0.15 eV/Å. A learned potential proposes how the ions follow a strain or a field, and directions in which it slides are pinned. That can leave one cell's modulus a fifth too high. The moduli are Voigt's averages, an upper bound. Neighbours are counted within 1.32 times the cation's usual distance to its three nearest anions, and their means are over the cations. The mean bond length averages each kind of bond's median. The formation energy is from the elements' crystals and molecules, whose runs had their own cutoff and k-meshes, with no correction. The electrons' responses are plain r²SCAN's. ε∞ is from our DFT code, by perturbation theory on a 3×3×3 mesh, with the cells as VASP had relaxed them. The ions' part of κ is VASP's, with Born charges from a finite field at one k-point. The spectrum is VASP's, of independent electrons on a 3×3×3 mesh, with the empty bands raised by HSE06's shift. Tauc's line is fitted where α is 30,000 to 200,000 per cm, and no gap is given where it ends well below the cells' lowest transitions. The index is at 633 nm, from our DFT code's ε∞, with that spectrum's dispersion.", "check_against_measurements": {"summary": "Against measurements on dense films and bulk glasses of oxides and oxynitrides, this method's mean error, and its root-mean-square error in a change, were: density 1% low and 5% (45 cases); Young's modulus 18% low and 21% (29 cases); index 1% high and 3% (34 cases); dielectric constant κ 3% low and 37% (76 cases); Tauc gap 13% low and 23% (31 cases, and 1 with no value). Over amorphous materials of all sorts, they were 1% high and 2% for 50 bond lengths, and 1% high and 13% for 53 coordination numbers. No formation energy or thermal conductivity was compared. Those cases had ε∞ from VASP's finite field at one k-point, so the index and κ with our DFT code's ε∞ haven't been compared with measurements.", "properties": {"density": {"bar": "met", "least_change_taken_as_resolved": "12%"}, "Young's modulus": {"bar": "missed, with an error in a change of 21% (23% among films), against a bar of 11% and 64% for predicting no change", "least_change_taken_as_resolved": "26%"}, "refractive index": {"bar": "missed, with an error in a change of 4.1% among films, against a bar of 3.5% and 19% for predicting no change", "least_change_taken_as_resolved": "7%"}, "dielectric constant κ": {"bar": "missed, with an error in a change of 37% (45% among films), against a bar of 15% and 90% for predicting no change", "least_change_taken_as_resolved": "57%"}, "mean bond length": {"bar": "missed, with an error in a change of 2.7% among films, against a bar of 2% and 22% for predicting no change", "least_change_taken_as_resolved": "4%"}, "mean coordination number": {"bar": "missed, with an error in a change of 13% (15% among films), against a bar of 10% and 69% for predicting no change", "least_change_taken_as_resolved": "17%"}}}, "atoms_in_the_cell": {"Ga": 8, "O": 64, "Sn": 26}, "density_g_per_cm3": 6.208, "youngs_modulus_gpa": 119.931, "mean_coordination": 5.676, "mean_bond_length_angstrom": 2.035, "formation_energy_ev_per_atom": -1.779, "static_dielectric_constant": 14.963, "refractive_index": 2.083, "bulk_modulus_gpa": 111.482, "shear_modulus_gpa": 45.404, "electronic_dielectric_constant": 4.136, "hse06_gap_between_levels_at_gamma_ev": 2.412, "failures": [], "structure_from_the_learned_potential": {"cubic_cell_side_angstrom": 10.793, "positions_angstrom": {"Ga": [[8.235, 9.11, 8.622], [4.268, 10.136, 6.937], [2.954, 6.727, 3.069], [1.432, 4.007, 1.52], [2.733, 0.055, 9.526], [3.375, 9.618, 3.565], [5.541, 10.296, 10.325], [1.196, 1.645, 7.334]], "O": [[10.177, 0.168, 0.953], [9.523, 5.277, 7.813], [4.503, 6.112, 10.446], [10.114, 6.511, 10.256], [9.405, 5.978, 2.135], [10.771, 3.722, 2.569], [1.364, 5.204, 8.136], [8.625, 4.146, 3.739], [3.22, 5.17, 4.703], [5.797, 0.754, 6.626], [3.594, 5.7, 7.313], [2.214, 7.178, 9.747], [6.012, 6.308, 5.938], [8.109, 7.697, 7.415], [8.583, 1.644, 9.508], [8.696, 1.698, 6.168], [3.934, 10.633, 5.125], [6.667, 0.502, 0.671], [2.819, 8.312, 1.964], [0.234, 8.299, 7.944], [10.027, 8.721, 5.545], [5.156, 3.142, 0.742], [1.526, 2.188, 0.733], [1.772, 9.619, 10.616], [9.909, 10.745, 3.467], [9.083, 6.206, 5.165], [5.089, 3.113, 5.703], [8.916, 10.393, 7.501], [7.524, 4.099, 6.319], [7.353, 1.175, 3.59], [6.176, 2.265, 8.724], [3.339, 0.743, 7.803], [9.185, 8.832, 10.125], [6.748, 10.168, 8.905], [5.919, 4.45, 3.217], [3.719, 3.454, 9.006], [0.026, 8.309, 1.324], [7.489, 9.913, 5.123], [1.074, 0.896, 9.071], [0.977, 6.695, 5.769], [2.51, 0.168, 2.388], [3.07, 3.62, 2.328], [5.434, 8.68, 6.696], [0.193, 4.14, 5.379], [2.426, 2.863, 6.556], [3.655, 7.8, 4.406], [10.014, 3.557, 10.725], [7.957, 9.066, 1.961], [4.05, 0.75, 10.672], [8.466, 2.127, 1.331], [5.333, 8.795, 0.594], [5.279, 9.686, 3.194], [10.642, 2.88, 7.944], [7.418, 4.312, 0.385], [1.602, 4.787, 10.662], [1.523, 9.269, 4.019], [4.672, 6.52, 2.247], [7.085, 7.211, 3.867], [4.579, 1.734, 3.248], [1.396, 5.831, 2.774], [2.896, 8.736, 6.894], [0.603, 0.24, 6.202], [4.079, 9.451, 9.273], [7.032, 6.763, 1.052]], "Sn": [[10.709, 4.795, 9.388], [5.776, 0.479, 4.487], [8.939, 7.531, 0.963], [4.176, 7.174, 6.192], [9.379, 3.6, 6.53], [1.939, 4.832, 6.252], [9.4, 10.681, 5.469], [10.488, 5.414, 3.814], [0.726, 9.979, 2.235], [4.437, 2.489, 7.46], [1.178, 9.008, 5.987], [6.909, 2.356, 10.686], [7.166, 5.156, 4.676], [4.263, 3.586, 3.989], [3.474, 1.786, 1.465], [8.312, 0.271, 2.1], [7.513, 1.025, 7.813], [0.444, 8.223, 9.97], [6.122, 8.097, 2.32], [7.094, 8.07, 5.706], [3.528, 8.148, 0.065], [5.648, 5.133, 1.099], [9.953, 6.985, 6.812], [8.942, 3.996, 1.741], [3.066, 5.281, 9.312], [10.531, 1.618, 10.423]]}}, "structure_relaxed_by_dft": {"cubic_cell_side_angstrom": 10.768, "positions_angstrom": {"Ga": [[8.205, 9.106, 8.601], [4.251, 10.11, 6.932], [2.935, 6.695, 3.073], [1.405, 4.012, 1.533], [2.722, 0.056, 9.514], [3.365, 9.59, 3.553], [5.528, 10.272, 10.292], [1.252, 1.613, 7.296]], "O": [[10.159, 0.174, 0.922], [9.508, 5.258, 7.82], [4.5, 6.093, 10.41], [10.086, 6.504, 10.239], [9.366, 5.954, 2.15], [10.731, 3.69, 2.603], [1.355, 5.207, 8.109], [8.576, 4.11, 3.77], [3.195, 5.189, 4.664], [5.778, 0.823, 6.58], [3.592, 5.694, 7.294], [2.201, 7.173, 9.717], [6.004, 6.278, 5.963], [8.087, 7.678, 7.411], [8.571, 1.667, 9.462], [8.704, 1.701, 6.129], [3.929, 10.601, 5.115], [6.669, 0.491, 0.655], [2.814, 8.288, 1.956], [0.228, 8.285, 7.935], [9.981, 8.691, 5.525], [5.135, 3.131, 0.737], [1.529, 2.189, 0.7], [1.764, 9.606, 10.639], [9.905, 10.719, 3.441], [9.029, 6.177, 5.186], [5.106, 3.286, 5.718], [8.905, 10.384, 7.475], [7.519, 4.044, 6.398], [7.355, 1.166, 3.575], [6.156, 2.276, 8.709], [3.324, 0.769, 7.78], [9.148, 8.825, 10.112], [6.711, 10.172, 8.847], [5.896, 4.439, 3.213], [3.677, 3.441, 8.966], [0.015, 8.28, 1.337], [7.463, 9.891, 5.123], [1.052, 0.828, 9.022], [0.951, 6.671, 5.729], [2.505, 0.194, 2.401], [3.05, 3.616, 2.333], [5.442, 8.668, 6.676], [0.193, 4.127, 5.376], [2.45, 2.857, 6.481], [3.687, 7.786, 4.384], [9.992, 3.557, 10.724], [7.942, 9.032, 1.974], [4.044, 0.741, 10.659], [8.442, 2.117, 1.333], [5.333, 8.762, 0.579], [5.266, 9.678, 3.15], [10.671, 2.86, 7.951], [7.403, 4.299, 0.383], [1.609, 4.787, 10.644], [1.509, 9.214, 3.99], [4.642, 6.49, 2.224], [7.04, 7.171, 3.861], [4.578, 1.736, 3.262], [1.36, 5.822, 2.753], [2.88, 8.7, 6.874], [0.624, 0.229, 6.156], [4.054, 9.427, 9.228], [7.017, 6.738, 1.039]], "Sn": [[10.694, 4.793, 9.39], [5.777, 0.45, 4.456], [8.914, 7.506, 0.966], [4.181, 7.167, 6.175], [9.39, 3.58, 6.548], [1.941, 4.826, 6.232], [9.386, 10.662, 5.432], [10.446, 5.409, 3.827], [0.741, 9.96, 2.2], [4.456, 2.51, 7.426], [1.166, 8.972, 5.954], [6.896, 2.35, 10.658], [7.107, 5.067, 4.741], [4.24, 3.585, 3.985], [3.465, 1.793, 1.467], [8.309, 0.258, 2.082], [7.503, 1.051, 7.77], [0.437, 8.223, 9.961], [6.103, 8.064, 2.319], [7.106, 8.03, 5.684], [3.53, 8.112, 0.064], [5.641, 5.118, 1.095], [9.925, 6.964, 6.82], [8.903, 3.971, 1.774], [3.058, 5.278, 9.282], [10.52, 1.626, 10.364]]}}, "run_times": ["r²SCAN response to a field in our DFT code, 4 runs (98 atoms): 25 to 29 s each on one H100."]}